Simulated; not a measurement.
{"formula": "Ru2Ge3", "space_group": "P-4c2", "property": "surface energy and band edges", "of": {"face": "(1 0 2)", "terminations": ["half a plane of Ge, with Ge at 0.33 Å and Ge at 1.03 Å beneath it as cut", "half a plane of Ge, with Ge at 0.23 Å and Ge at 0.77 Å beneath it as cut"]}, "method": {"name": "r²SCAN on a slab, with HSE06 for the band edges that are marked so", "program": "dft", "known_error": "In our tests on ten faces, ionisation energies were on average 0.4 eV off in HSE06 and 0.8 in r²SCAN, and up to 1.1 and 1.7 too low (MgO), and seven faces' affinities 0.3 and 0.4 eV off on average, and up to 0.9 and 1.2; the surface energy is untested."}, "notes": ["The band edges given are the crystal's own.", "Broken Ge–Ge bonds may be left dangling, and a face that rebonds can have a far lower energy and other band edges.", "The surface stress is rough: in our test on one face of a metal, it went from 0.8 to 1.9 N/m with the mesh and the thickness.", "The cut leaves half of one plane on each side, and a face that ends in a whole plane can have very different values.", "The slab's two sides differ, so its energy and stress are their means, and any pair of numbers is in the order of the terminations.", "The slab is bare and stoichiometric. A learned potential (PET-OMat) chose its cut and starting positions, from which r²SCAN relaxed it, with its middle held. A reconstruction may have been missed.", "The remaining notes are on the crystal's structure and ground state.", "A real form can lie above another if it is made at high pressure or temperature. DFT can also misrank two forms, as r²SCAN puts rutile above anatase, and hcp Co above bcc.", "In an intermetallic compound, boride, carbide or silicide of a transition metal, the gap in r²SCAN can be too wide as well as too narrow."], "caution": "Some of these results are doubtful; see the notes after them.", "values": {"mean_surface_energy_J_per_m2": 1.57, "ionisation_energy_eV": [4.38, 4.38], "electron_affinity_eV": [3.92, 3.92], "ionisation_energy_hse06_eV": [4.28, 4.31], "electron_affinity_hse06_eV": [3.5, 3.53], "work_function_eV": [4.57, 4.56], "mean_tensile_surface_stress_averaged_over_directions_N_per_m": 1.1, "outer_atoms_move_out_from_slab_middle_A": [{"Ge": -0.21}, {"Ge": -0.2}]}, "structure": {"cell": {"a": 5.736, "c": 9.278}, "sites": [["Ru", "2a", 0, 0, 0.25], ["Ru", "2d", 0.5, 0.5, 0], ["Ru", "4i", 0, 0.5, 0.1233], ["Ge", "4e", 0.3265, 0.3265, 0.25], ["Ge", "8j", 0.1517, 0.2823, 0.9143]], "relaxed_in": "r²SCAN", "starting_structure": "a calculated one from the Materials Project", "slab": {"atoms": 100, "thickness_A": 18.0, "surface_cell": {"a": 5.74, "b": 14.75, "gamma": 90.0}}}, "ground_state": {"method": "r²SCAN", "program": "dft", "energy_above_hull_meV_per_atom": 6, "magnetic_order": "none"}, "notes_on_the_results": {"notes": ["Relaxing forms new Ru–Ge bonds of 2.55 Å in place of severed ones.", "It moves Ge atoms by up to 1.2 Å, so the values are of a face that has rearranged, and may no longer end as it was cut.", "The slab has no gap, because its faces have states of their own or charge passes between them. Moments or a larger reconstruction could open a gap and lower the energy.", "In the slab's middle the Fermi level lies 0.2 eV under the crystal's gap. In a thick crystal, charge would pass between the face and the inside and bend the bands, so the ionisation energy and the affinity may be too low by about as much.", "The band edges in HSE06 rest on its gap for the crystal, of 0.78 eV. In our tests on eight semiconductors of Ru or Ir, HSE06's gaps were 0.3 eV wider than measured on average, and r²SCAN's were the nearer in six.", "HSE06 was run on a mesh that is coarse for a slab with no gap, so its band edges are less sure.", "The cut breaks 22.5 Ru–Ge (2.39 to 3.10 Å) and 2.4 Ge–Ge (2.81 Å) bonds per nm², besides 4.7 Ru–Ru (3.09 to 3.10 Å) contacts, for the two new faces together.", "Another cut of this face gives 1.55 J/m², as the mean of its two sides.", "The remaining notes are on the crystal's structure and ground state.", "The crystal lies 6 meV per atom above another structure of this formula, one from the Materials Project in space group Pbcn."]}, "run_times": {"this_property": ["The learned potential PET-OMat, first guess at the structure, which DFT may not use (20 atoms): 8 s on 4 vCPUs (Intel Xeon).", "The learned potential PET-OMat, screening and relaxations of candidate slabs, 4 runs: from 91 s (at most 128 atoms, 1 face) to 5.9 min (at most 128 atoms, 13 faces) on 16 vCPUs (AMD EPYC), summing to 11 min.", "r²SCAN single point, 36 runs: from 23 s (80 atoms, 4 k-points, cell with vacuum) to 16 min (120 atoms, 25 k-points, cell with vacuum) on 16 vCPUs, summing to 2.2 h.", "r²SCAN single point, 5 runs: from 15 s (20 atoms, 100 k-points) to 16 min (60 atoms, 40 k-points, cell with vacuum) on 4 vCPUs (Intel Xeon), summing to 23 min.", "r²SCAN relaxation in a fixed cell (60 atoms, 8 k-points, cell with vacuum, 7 steps): 5.0 min on 4 vCPUs (Intel Xeon 6975P-C).", "r²SCAN relaxation in a fixed cell, 20 runs (cell with vacuum): from 32 s (40 atoms, 12 k-points, 7 steps) to 15 min (120 atoms, 16 k-points, 7 steps) on 16 vCPUs, summing to 81 min.", "HSE06 single point with band energies (20 atoms, 75 k-points, bands at 2 k-points): 2.0 min on 16 vCPUs (Intel Xeon).", "r²SCAN single point with band energies, 2 runs (20 atoms, bands at 1 k-point): 48 s (75 k-points) and 54 s (64 k-points) on 4 vCPUs (Intel Xeon).", "r²SCAN single point with band energies (120 atoms, 49 k-points, bands at 16 k-points, cell with vacuum): 8.0 min on 16 vCPUs (Intel Xeon).", "HSE06 single point, 7 runs (cell with vacuum): from 6.1 min (40 atoms, 12 k-points) to 33 min (60 atoms, 8 k-points) on 16 vCPUs, summing to 1.7 h.", "Together these used 92 vCPU-hours.", "These runs were for 7 cuts of its faces together."]}}